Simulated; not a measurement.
{"formula": "CaVO3", "space_group": "R-3c", "property": "magnetic ground state among collinear orders", "method": {"name": "r²SCAN", "program": "dft", "known_error": "On oxides and halides that come out as metals without a U in our tests, it told rightly whether a magnet has a net moment or is an antiferromagnet in 25 of 44, and gave moments to 32 of 38 that have no magnetic order. Its competing phases and elements may have used any of our builds. Put on one zero, their energies agreed within 0.13 meV per atom in nine of ten, but about one magnetic run in fifty ended in another state."}, "notes": ["The moments are spins alone, and a site's is that within a sphere whose radius is about 0.4 of its atom's shortest bond.", "The polarisation is averaged over about 0.1 eV.", "Without a U, r²SCAN can turn an insulating oxide or halide with moments into a metal.", "r²SCAN can give a metal moments that are too large, or that the real one lacks, and can choose the wrong order."], "caution": "Some of these results are doubtful; see the notes after them.", "structure": {"cell": {"a": 5.344, "c": 12.956}, "sites": [["Ca", "6a", 0, 0, 0.25], ["V", "6b", 0, 0, 0], ["O", "18e", 0.4416, 0, 0.25]], "relaxed_in": "r²SCAN", "starting_structure": "a calculated one from the Open Quantum Materials Database"}, "values": {"magnetic_order": "ferromagnetic", "kind_of_order_is_decided_in_this_method": false, "net_moment_μB_per_formula_unit": 1.0, "magnetisation_T": 0.22, "site_moments_μB": {"V": 0.82}, "spin_polarisation_at_fermi_level_percent": 100, "whole_band_gap_of_the_insulating_spin_eV": 2.63, "list_of_orders": [{"order": "parallel spins", "energy_meV_per_magnetic_atom": 0}, {"order": "spins opposed in 1/6 of the V–V pairs at 3.77 Å and 1/3 at 5.31 Å", "energy_meV_per_magnetic_atom": 12.1}, {"order": "spins opposed in half of the V–V pairs at 3.77 Å and all at 5.31 Å", "energy_meV_per_magnetic_atom": 14.7}, {"order": "spins opposed in half of the V–V pairs at 3.77 Å and 1/3 at 5.31 Å", "energy_meV_per_magnetic_atom": 16.0}, {"order": "spins opposed in all of the V–V pairs at 3.77 Å and none at 5.31 Å (0.4 μB on V)", "energy_meV_per_magnetic_atom": 83}]}, "ground_state": {"method": "r²SCAN", "program": "dft", "energy_above_hull_meV_per_atom": 8}, "notes_on_the_results": {"notes": ["By their coarse meshes of k-points, the list's energies can be several meV off.", "The crystal lies 8 meV per atom above another structure of this formula, one from the Materials Project in space group Pnma.", "The magnetic order is undecided, since the lowest states are too close to rank with confidence. One of them has opposed spins and no net moment, and the values are for another. The pairs that O bridges at over 140° are V–O–V at 3.77 Å (161°).", "This is the lowest state found from eight collinear starts. The list's distances and energies, per V, are from rougher runs with fewer k-points, on the structure relaxed from parallel spins. With the two compared states relaxed and with the full k-points, the best other state of short period (spins opposed in 1/3 of the pairs at 3.77 Å and 2/3 at 5.31 Å) lies 5.2 meV per V higher. An order that turns over less often, as with two layers up and two down, or unevenly, as with one spin in four, lies closer to parallel spins, at +3.6 meV per V with the full k-points, but isn't counted as the best other state. The list leaves out further states, from +19.1 up.", "The best other state, which lay at +19.1 meV per V in the rougher runs, has relaxed into a structure that differs from the ground state's by a strain of up to 2.6% and shifts of up to 0.19 Å. A start with parallel spins that is relaxed from there reaches no clearly lower form.", "The V ions lie on a symmetry axis and, by a rough count from the net moment, may have their d level partly filled, and no run started from a Jahn–Teller distortion that alternates from ion to ion. So r²SCAN could have missed a gap that needs such a distortion, or an order of the orbitals or charges.", "It is a half-metal, with its gap in the minority spin."]}}